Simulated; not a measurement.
{"formula": "NbPt12Ga3", "space_group": "P4/mmm", "property": "Bader charges", "method": {"name": "r²SCAN, with Bader's analysis of the density", "program": "our DFT code", "known_error": "In our tests on over 100 crystals, our DFT code's and VASP's mean charges of an element differed by 0.01 e in the median, and by about 0.3 e at most, in perchlorates, where our DFT code's match a calculation with all the electrons."}, "notes": ["Sites are numbered by element in the order of the structure's list, and are given only where an element's atoms differ by 0.05 e or more.", "A Bader charge is not an oxidation state: in a salt it's usually smaller, and in an alloy it also counts how the atoms share the space.", "Our own script averages the atoms' charges, and gives any maximum of the density on a bond between two like atoms of a non-metal or metalloid to those atoms.", "Electrons between the atoms, as in an electride, count as an atom's unless the density has a maximum there.", "The values leave out spin–orbit coupling."], "structure": {"cell": {"a": 3.933, "c": 15.664}, "sites": [["Nb", "1a", 0, 0, 0], ["Pt", "1c", 0.5, 0.5, 0], ["Pt", "1d", 0.5, 0.5, 0.5], ["Pt", "2h", 0.5, 0.5, 0.2497], ["Pt", "4i", 0, 0.5, 0.1241], ["Pt", "4i", 0, 0.5, 0.376], ["Ga", "1b", 0, 0, 0.5], ["Ga", "2g", 0, 0, 0.2589]], "relaxed_in": "r²SCAN", "starting_structure": "a calculated one from the Alexandria database"}, "values": {"mean_charges_e": {"Nb": 1.77, "Pt": -0.39, "Ga": 0.97}, "charges_of_unlike_sites_e": {"Pt1": -0.52, "Pt2": -0.32, "Pt3": -0.36, "Pt4": -0.42, "Pt5": -0.36}, "mean_basin_volumes_Å3": {"Nb": 11.2, "Pt": 16.6, "Ga": 10.5}}, "ground_state": {"method": "r²SCAN", "program": "our DFT code", "energy_above_hull_meV_per_atom": 2, "magnetic_order": "none"}, "run_times": {"this_property": ["Our DFT code, r²SCAN single point with Bader charges (16 atoms, 864 k-points): 14 s on 16 vCPUs (AMD EPYC)."]}}